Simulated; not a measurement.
{"formula": "VPd5Pt6", "space_group": "Immm", "property": "magnetic ground state among collinear orders", "method": {"name": "r²SCAN", "program": "dft", "known_error": "On metals of V to Ni other than oxides and halides in our tests, it told rightly whether a magnet has a net moment or is an antiferromagnet in 82 of 96, made strong magnets' net moments 14% too large on average, and gave moments to 13 of 22 that have no magnetic order. Its competing phases and elements may have used any of our builds. Put on one zero, their energies agreed within 0.13 meV per atom in nine of ten, but about one magnetic run in fifty ended in another state."}, "notes": ["The moments are spins alone, and a site's is that within a sphere whose radius is about 0.4 of its atom's shortest bond.", "A label such as Pd2 counts that element's sites, in the structure's order.", "The values with spin–orbit coupling rest on a further run, with no atom moved and the spins started along c. All the others leave it out.", "The polarisation is averaged over about 0.1 eV.", "Moments that are too large can reverse the polarisation's sign, as they do in iron.", "In our tests r²SCAN made most magnetic metals' net moments too large, a few by over half. A weak moment can be several times too large, and even a large one may not be real."], "caution": "Some of these results are doubtful; see the notes after them.", "structure": {"cell": {"a": 3.874, "b": 7.855, "c": 11.719}, "sites": [["V", "2a", 0, 0, 0], ["Pd", "2d", 0.5, 0, 0.5], ["Pd", "4i", 0, 0, 0.3357], ["Pd", "4j", 0.5, 0, 0.1651], ["Pt", "4h", 0, 0.2623, 0.5], ["Pt", "8l", 0, 0.2446, 0.1641]], "relaxed_in": "r²SCAN", "starting_structure": "a calculated one from the Alexandria database"}, "values": {"magnetic_order": "ferromagnetic", "kind_of_order_is_decided_in_this_method": true, "net_moment_μB_per_formula_unit": 0.16, "magnetisation_T": 0.01, "site_moments_μB": {"V": 0.62, "Pd2": -0.03, "Pd3": -0.06, "Pt1": -0.05, "Pt2": -0.06}, "spin_polarisation_at_fermi_level_percent": 11, "with_spin_orbit": {"sizes_of_spin_moments_μB": {"V": 0.49}, "net_spin_moment_μB_per_formula_unit": 0.28}, "without_it_on_the_same_k_points": {"sizes_of_spin_moments_μB": {"V": 0.59}, "net_spin_moment_μB_per_formula_unit": 0.02}, "list_of_orders": [{"order": "parallel spins", "energy_meV_per_magnetic_atom": 0}, {"order": "no moments", "energy_meV_per_magnetic_atom": 4.6}]}, "ground_state": {"method": "r²SCAN", "program": "dft", "energy_above_hull_meV_per_atom": 7}, "notes_on_the_results": {"notes": ["By their coarse meshes of k-points, the list's energies can be several meV off.", "The crystal lies 7 meV per atom above another structure of this formula, one built by analogy with a form of VNi₅Pt₆, in space group Cmmm.", "DFT often gives a metal weak moments that the real one lacks, so this one's may not be real.", "This is the lowest state found from five collinear starts. The list's distances and energies, per V, are from rougher runs with fewer k-points, on the structure relaxed from parallel spins. With the full k-points, and relaxed only where that promised a gain, the best other state lies 4.9 meV per V higher."]}}